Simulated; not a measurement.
{"formula": "C10H16Li4N2O10", "space_group": "P-1", "property": "electric field gradients and quadrupole couplings", "method": {"name": "r²SCAN+rVV10", "program": "dft", "known_error": "In our tests on 74 crystals, 83 quadrupole couplings of various elements lay typically 10% from the measured ones, and within 25% four times in five, though small ones can be far off."}, "notes": ["The gradients are for atoms at rest. Vzz is the tensor's principal value of largest size. A coupling is the size of eQVzz/h, for the isotope's tabulated quadrupole moment Q (Stone, IAEA, INDC(NDS)-0833, 2021). A site's number counts its element's sites in the structure's order.", "Our tests had no ²H, and no ¹⁴N in a molecule. Where water or a CH₃, NH₃ or NH₄ group turns, a measured coupling is an average, and can be far smaller.", "The remaining notes are on the crystal's structure and ground state.", "The gap in r²SCAN+rVV10 is typically 20 to 30% too narrow, by our tests."], "caution": "Some of these results are doubtful; see the notes after them.", "structure": {"cell": {"a": 5.383, "b": 8.376, "c": 8.357, "alpha": 90.74, "beta": 92.82, "gamma": 111.86}, "sites": [["Li", "2i", 0.0876, 0.3043, 0.408], ["Li", "2i", 0.1112, 0.9143, 0.3583], ["C", "2i", 0.0388, 0.0968, 0.01], ["C", "2i", 0.0261, 0.4267, 0.736], ["C", "2i", 0.1561, 0.3676, 0.877], ["C", "2i", 0.3362, 0.0141, 0.7065], ["C", "2i", 0.379, 0.1716, 0.8142], ["O", "2i", 0.0522, 0.6709, 0.389], ["O", "2i", 0.0016, 0.5682, 0.7533], ["O", "2i", 0.1125, 0.9443, 0.6292], ["O", "2i", 0.4563, 0.3236, 0.4282], ["O", "2i", 0.4692, 0.0328, 0.3025], ["N", "2i", 0.1322, 0.1875, 0.8618], ["H", "2i", -0.0658, 0.6124, 0.014], ["H", "2i", 0.1346, 0.8744, 0.9577], ["H", "2i", 0.1932, 0.1468, 0.1088], ["H", "2i", 0.3661, 0.4571, 0.8886], ["H", "2i", 0.4866, 0.2817, 0.7425], ["H", "2i", 0.6164, 0.3759, 0.4978], ["H", "2i", 0.4847, 0.2243, 0.3794], ["H", "2i", 0.5146, 0.1733, 0.9178]], "relaxed_in": "r²SCAN+rVV10", "starting_structure": "a measured one from the Crystallography Open Database"}, "values": {"sites": {"Li1": {"Vzz_1e21_V_per_m2": -0.116, "asymmetry": 0.92, "isotope": "7Li", "quadrupole_coupling_size_MHz": 0.112, "highest_NQR_line_MHz": 0.063}, "Li2": {"Vzz_1e21_V_per_m2": -0.092, "asymmetry": 0.42, "isotope": "7Li", "quadrupole_coupling_size_MHz": 0.089, "highest_NQR_line_MHz": 0.046}, "C1": {"Vzz_1e21_V_per_m2": 2.39, "asymmetry": 0.25}, "C2": {"Vzz_1e21_V_per_m2": 4.18, "asymmetry": 0.39}, "C3": {"Vzz_1e21_V_per_m2": 2.53, "asymmetry": 0.41}, "C4": {"Vzz_1e21_V_per_m2": 4.25, "asymmetry": 0.36}, "C5": {"Vzz_1e21_V_per_m2": 2.05, "asymmetry": 0.47}, "O1": {"Vzz_1e21_V_per_m2": -12.3, "asymmetry": 0.69, "isotope": "17O", "quadrupole_coupling_size_MHz": 7.61, "highest_NQR_line_MHz": 2.12}, "O2": {"Vzz_1e21_V_per_m2": -12.9, "asymmetry": 0.47, "isotope": "17O", "quadrupole_coupling_size_MHz": 7.97, "highest_NQR_line_MHz": 2.3}, "O3": {"Vzz_1e21_V_per_m2": -12.6, "asymmetry": 0.64, "isotope": "17O", "quadrupole_coupling_size_MHz": 7.8, "highest_NQR_line_MHz": 2.19}, "O4": {"Vzz_1e21_V_per_m2": -14.2, "asymmetry": 0.78, "isotope": "17O", "quadrupole_coupling_size_MHz": 8.77, "highest_NQR_line_MHz": 2.41}, "O5": {"Vzz_1e21_V_per_m2": -12.8, "asymmetry": 0.57, "isotope": "17O", "quadrupole_coupling_size_MHz": 7.92, "highest_NQR_line_MHz": 2.25}, "N": {"Vzz_1e21_V_per_m2": -11.6, "asymmetry": 0.03, "Vzz_axis": "at 73° to its shortest bond (to C)", "isotope": "14N", "quadrupole_coupling_size_MHz": 5.75, "highest_NQR_line_MHz": 4.35}, "H1": {"Vzz_1e21_V_per_m2": 2.54, "asymmetry": 0.1, "isotope": "2H", "quadrupole_coupling_size_MHz": 0.176, "highest_NQR_line_MHz": 0.136}, "H2": {"Vzz_1e21_V_per_m2": 2.71, "asymmetry": 0.09, "isotope": "2H", "quadrupole_coupling_size_MHz": 0.187, "highest_NQR_line_MHz": 0.144}, "H3": {"Vzz_1e21_V_per_m2": 2.57, "asymmetry": 0.06, "isotope": "2H", "quadrupole_coupling_size_MHz": 0.178, "highest_NQR_line_MHz": 0.136}, "H4": {"Vzz_1e21_V_per_m2": 2.65, "asymmetry": 0.08, "isotope": "2H", "quadrupole_coupling_size_MHz": 0.183, "highest_NQR_line_MHz": 0.141}, "H5": {"Vzz_1e21_V_per_m2": 2.68, "asymmetry": 0.07, "isotope": "2H", "quadrupole_coupling_size_MHz": 0.185, "highest_NQR_line_MHz": 0.143}, "H6": {"Vzz_1e21_V_per_m2": 4.13, "asymmetry": 0.09, "isotope": "2H", "quadrupole_coupling_size_MHz": 0.285, "highest_NQR_line_MHz": 0.221}, "H7": {"Vzz_1e21_V_per_m2": 3.14, "asymmetry": 0.17, "isotope": "2H", "quadrupole_coupling_size_MHz": 0.217, "highest_NQR_line_MHz": 0.172}, "H8": {"Vzz_1e21_V_per_m2": 2.6, "asymmetry": 0.06, "isotope": "2H", "quadrupole_coupling_size_MHz": 0.18, "highest_NQR_line_MHz": 0.138}}}, "ground_state": {"method": "r²SCAN+rVV10", "program": "dft", "energy_above_hull_meV_per_atom": 122, "magnetic_order": "none"}, "notes_on_the_results": {"notes": ["By Löwdin's projections, N's p orbital along the axis of Vzz holds 1.70 electrons, and the two across it 1.13 each on average. These counts move charge from anions to cations, so they compare only between sites with like neighbours, and to about 0.03 electron. In our tests such counts followed large changes of a gradient, but not always those of about 10%.", "Where the asymmetry is near 1, Vzz's sign and axis say little.", "The remaining notes are on the crystal's structure and ground state.", "The crystal's relaxation moved far from the starting structure.", "Its volume ends 8% smaller than in the measured structure from which it began."]}, "run_times": {"this_property": ["r²SCAN+rVV10 single point with electric field gradients (42 atoms, 126 k-points): 16 s on 16 vCPUs (AMD EPYC).", "r²SCAN+rVV10 single point (42 atoms, 126 k-points): 27 s on 16 vCPUs (AMD EPYC).", "Together these used 11 vCPU-minutes."]}}